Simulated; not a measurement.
{"formula": "TiCoPtZn", "space_group": "F-43m", "property": "magnetic ordering temperature, exchange couplings and magnons", "method": {"name": "r²SCAN linear response, with a classical Monte Carlo", "program": "The DFT code and UppASD 6.0.2"}, "notes": ["The spins are turned slightly, with all the electrons free to relax, and the energy is mapped on E = −Σ J e·e over pairs of unit vectors, so a positive J favours parallel spins.", "The Curie–Weiss temperature is much rougher than an ordering temperature, and can have the wrong sign where couplings compete.", "A coupling's neighbours are the number of such pairs that an atom of its first site has, on average.", "The values leave out spin–orbit coupling.", "The remaining notes are on the crystal's structure and ground state.", "r²SCAN can give a metal moments that are too large, or that the real one lacks, and can choose the wrong order."], "caution": "Some of these results are doubtful; see the notes after them.", "structure": {"cell": {"a": 6.035}, "sites": [["Ti", "4a", 0, 0, 0], ["Co", "4c", 0.25, 0.25, 0.25], ["Pt", "4d", 0.75, 0.75, 0.75], ["Zn", "4b", 0.5, 0.5, 0.5]], "relaxed_in": "r²SCAN", "starting_structure": "a calculated one from the Alexandria database"}, "values": {"neel_temperature_K": 464, "mean_field_temperature_K": 617, "curie_weiss_temperature_K": 238, "model_keeps_the_order": true, "magnon_bandwidth_meV": 474, "fastest_magnon_speed_km_per_s": 79, "mean_spins_with_what_they_induce_μB": {"Co": 1.2}, "chief_couplings": [{"pair": "Co–Co", "distance_Å": 4.27, "neighbours": 12, "spins": "67% opposed", "J_meV": -5.8}, {"pair": "Co–Co", "distance_Å": 6.03, "neighbours": 6, "spins": "parallel", "J_meV": 21.8}, {"pair": "Co–Co", "distance_Å": 7.39, "neighbours": 24, "spins": "67% opposed", "J_meV": -0.24}]}, "ground_state": {"method": "r²SCAN", "program": "dft", "energy_above_hull_meV_per_atom": 0, "magnetic_order": "antiferromagnetic"}, "notes_on_the_results": {"notes": ["In this calculation it is a metal.", "All of one atom's couplings add up to: Co +159 meV. In such a sum each counts as positive where it favours this order. The model fades them out between 12 and 24 Å, and each sum is of the faded ones, though the chief couplings are given whole. In the model, parallel spins lie 49 meV per spin above this order, with the structure held.", "In the model this order is stable against every small turn, so no spiral, canting or other order lies lower. But the DFT code, with all the couplings that its k-mesh gives and none faded out, warned that the order is unstable. So it is doubtful that the order holds, though the model keeps it.", "The magnons are from linear spin-wave theory without anisotropy. The higher magnons would be broadened by the electrons' spin flips.", "The response is on a k-mesh of 864 points, with a smearing of 0.1 eV.", "A metal's distant couplings converge slowly. In our test on 142 metals of up to 16 atoms, by the force theorem, a k-mesh 1.5 times as fine, with the couplings faded out by 36 Å, changed the mean-field temperature by a median 1%. It changed those stiffnesses and magnon speeds that we would give as values by a median 3%, and one in ten by over 14%, and it reversed the order's stability against small turns in 9 of the metals.", "The remaining notes are on the crystal's structure and ground state.", "The crystal's relaxation moved far from the starting structure.", "The crystal's relaxation began in space group I-4m2 with 4 atoms in the primitive cell, and ended within 0.03 Å of the higher symmetry of space group F-43m."]}, "run_times": {"this_property": ["r²SCAN single point (8 atoms, 150 k-points, spin-polarised, light settings): 13 s on 4 vCPUs (AMD EPYC).", "r²SCAN single point with exchange couplings (8 atoms, 864 k-points, spin-polarised): 11 min on 8 vCPUs (Intel Xeon).", "UppASD, classical Heisenberg Monte Carlo temperature scan with the model's ground state and spin waves (2 spins and 1,054 couplings per cell, supercells of some thousands of spins): 6.9 min on 2 vCPUs (AMD EPYC).", "Together these used 1.7 vCPU-hours."]}}